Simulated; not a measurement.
{"formula": "Mg3Ni20P6", "space_group": "Fm-3m", "property": "plasma frequency and Fermi velocity", "method": {"name": "r²SCAN", "program": "The DFT code and BoltzTraP2 26.3.1", "known_error": "In our tests on 28 metals, its plasma frequencies missed the measured ones by 13% in the median and were mostly too high, most of all in the magnets Fe and FeSn, at 1.7 and 2.6 times the measured."}, "notes": ["BoltzTraP2 interpolated the bands from 413 irreducible k-points. The sums over the Fermi surface are at 300 K, without spin–orbit coupling. The plasma frequency is Drude's, unscreened. All electrons are taken to have one mean free path λ, which isn't calculated. Correlations that make electrons heavier are left out."], "caution": "Some of these results are doubtful; see the notes after them.", "values": {"plasma_frequency_eV": 1.16, "rms_fermi_velocity_1e5_m_per_s": 2.05, "resistivity_times_mean_free_path_1e-16_ohm_m2": 79.8}, "structure": {"cell": {"a": 10.997}, "sites": [["Mg", "4a", 0, 0, 0], ["Mg", "8c", 0.25, 0.25, 0.25], ["Ni", "32f", 0.3843, 0.3843, 0.3843], ["Ni", "48h", 0, 0.175, 0.175], ["P", "24e", 0.2639, 0, 0]], "relaxed_in": "r²SCAN", "starting_structure": "a calculated one from the Materials Project"}, "ground_state": {"method": "r²SCAN", "program": "dft", "energy_above_hull_meV_per_atom": 0, "magnetic_order": "none"}, "notes_on_the_results": {"notes": ["On their own k-mesh, these sums have 0.14 states per eV and atom at the Fermi level.", "In this method it has few carriers, whose number rests on a slight overlap of the bands, so these figures are only rough.", "The remaining notes are on the crystal's structure and ground state.", "The ground state's bands, in r²SCAN, touch or overlap only slightly, and that functional can close a real gap."]}, "run_times": {"this_property": ["r²SCAN single point with band energies, 9 runs (29 atoms, 5×5×5 k-mesh): from 10 s (bands at 16 k-points) to 98 s (bands at 413 k-points) on 16 vCPUs (AMD EPYC), summing to 7.9 min.", "BoltzTraP2, band interpolation and Boltzmann transport, 5 runs (29 atoms, 9 bands): from 5 s (35 irreducible k-points) to 11 s (413 irreducible k-points) on 4 vCPUs (AMD EPYC), summing to 34 s.", "Together these used 2.1 vCPU-hours."]}}